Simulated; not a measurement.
{"material": "amorphous SiO₂/largely crystalline HfO₂ with an oxide layer of 75% Sc and 25% Ga", "family": "dipole layers between amorphous silica and largely crystalline hafnia", "design": {"dopant": "Ga", "codopant": "Sc", "share": 75}, "added_cations_1e14_per_cm2": {"Ga": 1.81, "Sc": 5.44}, "method": "Learned potentials made this structure. NEP89 quenched the two films, and PET-MAD relaxed them, and then, with every mass set to 25 u, melted the middle of the stack at 5000 K, held it at 3200 K for 4.5 ps, cooled it to 1400 K in 9 ps and then to 100 K, and relaxed it. r²SCAN at 500 eV (PAW, Γ point, dipole correction) then relaxed it for up to 12 steps, towards 0.12 eV/Å. Atoms tagged 0 stayed where the potentials put them, and those tagged 2 moved as one body. The undoped stacks' and crystalline oxides' values were calculated beforehand in the DFT code, with the same PAW files. A threshold shift is the vacuum step of a blank, which is the same stack with a layer of HfO₂, less this stack's.", "check_against_measurements": "This method missed its check: for six elements, differences between mean shifts were 0.32 V off, where 0.25 was allowed and predicting no change gives 0.44. That supports a large change's direction, and not its size. The other quantities are unchecked. No measured shift was compared for Ga. Measured with Sc alone, in other stacks: −0.05 V for a whole film of its oxide, with fixed charge taken out (Adachi et al., ECS Transactions 11(4), 157, 2007).", "limits": "There is no silicon channel, gate metal or fixed charge, and the layer was put at the interface by hand. The potentials have no explicit long-range electrostatics. PET-MAD's energies favour large dipoles more than r²SCAN's do, so it probably exaggerates differences between layers. The slab's free faces can set its gap. The melt's height is fixed by an assumed volume for each oxide, which the added thickness mostly repeats.", "note": "This is one small glass. Its step scatters from glass to glass by 0.6 to 1.2 V, depending on the layer, so only the mean of many is a prediction. A state's shares are as the DFT code divides it among the atoms, and another division would give other shares.", "zero_of_the_shifts": "The blank only adds HfO₂ to HfO₂, which should shift nothing, yet its vacuum step lies 0.26 ± 0.05 V from that of the stack with no layer, for an unknown cause. So the zero of these shifts is unsure by about that much, and those from the blank were mostly more negative than the measured ones. This layer's mean shift is negative from the blank and positive from the stack with no layer, so the calculation doesn't show which way it moves a threshold.", "threshold_shift_of_all_cells_V": {"mean": -0.206, "standard_error": 0.065, "cells": 125, "mean_from_the_stack_with_no_layer": 0.062}, "r2SCAN": {"vacuum_step_hafnia_less_silica_eV": -2.236, "slab_gap_eV": 4.326, "highest_filled_state_shares": {"O": 0.93, "Si": 0.0, "Hf": 0.02, "Sc": 0.03, "Ga": 0.02}, "lowest_empty_state_shares": {"O": 0.39, "Si": 0.0, "Hf": 0.56, "Sc": 0.04, "Ga": 0.01}, "threshold_shift_V": 0.46, "largest_force_left_eV_per_angstrom": 0.08, "dopants": {"Ga": {"effective_coordination_number": 3.95, "oxygen_bond_angstrom": 1.876, "share_of_its_oxygens_on_Si": 0.25, "share_of_its_oxygens_on_Hf": 0.62}, "Sc": {"effective_coordination_number": 4.92, "oxygen_bond_angstrom": 2.064, "share_of_its_oxygens_on_Si": 0.41, "share_of_its_oxygens_on_Hf": 0.67}}, "Si_O_Si_bridges": 41, "oxygens_on_one_Si": 15, "O_O_bonds": 0}, "structure_from_the_learned_potentials": {"cell_angstrom": [10.5, 10.5, 29.0], "elements": "O O Si O Si Si Si O O O O Si O O O O O O O Si O Si O Si O Si Si O O Si O Si O O O O O Si O O Si O Si Si O O Si O O O O Si Si O O O Si O Si O O O O O O O O Si O Si Si O O O O O Hf O O Hf Hf Hf O O Hf O O O O O Hf O O Hf Hf Hf Hf O O O O O Hf O Hf O O O Hf O O O O O O O Hf Hf Hf Hf Hf O Hf Hf O O O O O O Hf O O Hf O O O Hf O O Hf O O O O O O Sc O O Ga O O Sc Ga Sc O O O Sc O Sc O Sc", "tags": "10101110010010010110101010010010010000111011101000000100111001110110001011212111111121122221121212111121122121122222111111212111111121111221111111111111111111111111", "positions_angstrom": [[3.543, 1.367, 9.974], [4.858, 1.587, 7.584], [5.02, 6.919, 9.428], [4.294, 5.002, 6.662], [9.262, 4.376, 14.337], [6.774, 4.618, 12.216], [4.498, 9.407, 13.031], [9.667, 4.363, 6.067], [8.791, 8.791, 8.21], [1.571, 2.873, 11.652], [9.619, 6.216, 7.73], [8.195, 3.984, 6.688], [4.211, 6.272, 10.676], [8.882, 0.385, 5.116], [7.023, 5.058, 6.331], [7.705, 2.263, 10.436], [2.601, 3.229, 5.851], [3.018, 10.133, 13.057], [7.433, 4.714, 10.734], [2.325, 1.642, 5.952], [5.174, 9.834, 14.433], [7.65, 1.052, 5.961], [2.688, 9.141, 15.583], [9.894, 7.629, 8.466], [5.146, 9.892, 11.67], [5.708, 5.776, 6.919], [1.197, 8.036, 6.191], [10.079, 3.744, 13.076], [0.794, 8.129, 7.788], [0.125, 5.529, 6.636], [5.998, 8.038, 10.011], [8.999, 10.402, 8.216], [2.305, 1.253, 7.555], [7.9, 4.835, 13.366], [0.942, 1.291, 5.209], [7.701, 0.554, 7.513], [5.988, 5.991, 8.507], [3.509, 1.893, 8.462], [7.245, 10.261, 10.267], [1.316, 8.023, 11.81], [4.391, 6.295, 12.28], [0.524, 9.231, 5.338], [6.471, 9.134, 11.062], [7.935, 2.995, 16.673], [0.242, 4.299, 15.388], [8.339, 3.732, 8.284], [0.363, 3.928, 11.667], [3.242, 3.494, 8.471], [4.696, 9.592, 7.028], [5.389, 7.23, 6.258], [7.774, 2.646, 5.908], [4.857, 0.524, 6.326], [4.173, 8.086, 6.935], [9.49, 7.308, 12.64], [3.883, 7.493, 8.429], [3.593, 0.827, 5.343], [8.354, 3.635, 9.897], [1.791, 9.581, 17.888], [0.109, 6.992, 11.493], [1.544, 5.079, 7.296], [6.196, 0.616, 5.428], [0.352, 9.478, 14.193], [5.731, 3.491, 12.596], [9.983, 7.354, 10.046], [0.556, 6.672, 5.57], [9.503, 0.516, 9.629], [8.621, 3.053, 15.179], [10.387, 0.167, 5.696], [2.803, 8.039, 6.074], [2.924, 4.26, 7.066], [8.369, 0.833, 10.743], [10.269, 0.291, 7.306], [5.075, 2.781, 20.636], [8.497, 0.85, 21.056], [6.079, 4.512, 22.061], [8.141, 8.884, 14.716], [1.804, 6.258, 23.038], [5.046, 6.257, 20.614], [1.874, 3.152, 17.339], [1.477, 6.052, 19.391], [0.374, 2.497, 16.246], [3.548, 0.666, 15.149], [6.348, 7.084, 15.397], [8.403, 8.026, 20.959], [9.489, 1.009, 22.815], [6.723, 0.192, 19.211], [9.445, 9.717, 19.065], [6.077, 1.011, 22.068], [8.275, 2.759, 23.162], [3.134, 8.01, 22.999], [6.967, 6.264, 21.442], [9.901, 0.739, 16.835], [1.434, 6.823, 14.761], [1.804, 9.755, 23.041], [4.061, 7.96, 21.158], [6.968, 2.76, 21.443], [1.891, 2.681, 19.314], [8.273, 6.254, 23.158], [4.617, 6.403, 17.476], [10.155, 8.124, 16.834], [2.007, 6.255, 17.382], [9.97, 5.968, 18.187], [9.491, 4.51, 22.803], [4.957, 9.263, 17.404], [6.548, 6.258, 17.252], [3.13, 1.007, 22.989], [0.053, 2.751, 22.099], [7.539, 6.136, 19.254], [6.968, 9.761, 21.446], [8.471, 4.644, 21.128], [3.179, 4.495, 19.239], [8.273, 9.755, 23.168], [0.052, 6.257, 22.102], [0.051, 9.755, 22.111], [6.077, 8.011, 22.07], [0.764, 4.504, 23.875], [4.12, 4.51, 21.174], [4.139, 1.023, 21.21], [0.584, 9.793, 16.208], [9.01, 7.735, 18.852], [0.207, 6.288, 16.183], [7.164, 4.367, 17.023], [9.49, 8.01, 22.811], [1.886, 8.331, 13.663], [3.132, 4.511, 22.987], [3.078, 7.821, 19.35], [4.343, 4.168, 15.587], [2.424, 9.829, 21.137], [3.538, 1.157, 19.222], [9.338, 3.057, 17.634], [3.357, 8.129, 17.425], [4.946, 9.709, 20.715], [0.764, 1.01, 23.884], [8.546, 1.071, 18.771], [7.48, 8.057, 17.534], [3.528, 5.21, 13.024], [0.569, 4.248, 19.719], [1.803, 2.756, 23.036], [0.763, 8.004, 23.883], [2.532, 6.18, 21.187], [0.951, 9.767, 19.677], [3.686, 2.051, 13.656], [7.768, 2.807, 19.59], [2.637, 2.734, 21.21], [9.885, 3.682, 10.386], [0.736, 5.506, 11.549], [1.589, 1.112, 15.468], [8.973, 4.437, 19.201], [7.252, 8.543, 12.329], [4.048, 7.8, 12.975], [5.087, 0.49, 18.236], [8.89, 0.591, 12.224], [4.531, 1.279, 16.656], [6.618, 9.022, 15.9], [4.36, 3.769, 13.838], [2.914, 1.526, 11.787], [7.328, 1.578, 17.081], [6.023, 6.103, 12.507], [0.49, 1.264, 19.442], [9.114, 9.365, 13.096], [0.44, 7.765, 19.775], [3.431, 4.689, 17.131], [9.018, 5.901, 15.081], [7.662, 6.979, 13.793]]}, "structure_after_r2SCAN": {"cell_angstrom": [10.5, 10.5, 29.0], "elements": "O O Si O Si Si Si O O O O Si O O O O O O O Si O Si O Si O Si Si O O Si O Si O O O O O Si O O Si O Si Si O O Si O O O O Si Si O O O Si O Si O O O O O O O O Si O Si Si O O O O O Hf O O Hf Hf Hf O O Hf O O O O O Hf O O Hf Hf Hf Hf O O O O O Hf O Hf O O O Hf O O O O O O O Hf Hf Hf Hf Hf O Hf Hf O O O O O O Hf O O Hf O O O Hf O O Hf O O O O O O Sc O O Ga O O Sc Ga Sc O O O Sc O Sc O Sc", "tags": "10101110010010010110101010010010010000111011101000000100111001110110001011212111111121122221121212111121122121122222111111212111111121111221111111111111111111111111", "positions_angstrom": [[3.533, 1.374, 9.98], [4.858, 1.587, 7.584], [5.018, 6.918, 9.425], [4.294, 5.002, 6.662], [9.219, 4.403, 14.34], [6.756, 4.639, 12.208], [4.476, 9.416, 13.014], [9.667, 4.363, 6.067], [8.791, 8.791, 8.21], [1.541, 2.895, 11.666], [9.619, 6.216, 7.73], [8.195, 3.984, 6.688], [4.203, 6.277, 10.675], [8.882, 0.385, 5.116], [7.023, 5.058, 6.331], [7.663, 2.278, 10.424], [2.601, 3.229, 5.851], [2.997, 10.143, 13.051], [7.408, 4.736, 10.727], [2.325, 1.642, 5.952], [5.149, 9.852, 14.417], [7.65, 1.052, 5.961], [2.66, 9.159, 15.572], [9.894, 7.629, 8.466], [5.118, 9.887, 11.648], [5.708, 5.776, 6.919], [1.197, 8.036, 6.191], [10.042, 3.757, 13.088], [0.794, 8.129, 7.788], [0.125, 5.529, 6.636], [6.001, 8.03, 10.014], [8.999, 10.402, 8.216], [2.305, 1.253, 7.555], [7.877, 4.873, 13.356], [0.942, 1.291, 5.209], [7.701, 0.554, 7.513], [5.988, 5.991, 8.507], [3.509, 1.893, 8.462], [7.226, 10.272, 10.27], [1.324, 8.028, 11.804], [4.374, 6.31, 12.278], [0.524, 9.231, 5.338], [6.451, 9.141, 11.055], [7.893, 3.03, 16.68], [0.194, 4.318, 15.389], [8.339, 3.732, 8.284], [0.326, 3.944, 11.68], [3.242, 3.494, 8.471], [4.696, 9.592, 7.028], [5.389, 7.23, 6.258], [7.774, 2.646, 5.908], [4.857, 0.524, 6.326], [4.173, 8.086, 6.935], [9.487, 7.347, 12.645], [3.883, 7.493, 8.429], [3.593, 0.827, 5.343], [8.325, 3.649, 9.894], [1.748, 9.598, 17.879], [0.1, 7.01, 11.495], [1.544, 5.079, 7.296], [6.196, 0.616, 5.428], [0.332, 9.502, 14.176], [5.722, 3.504, 12.6], [9.978, 7.366, 10.048], [0.556, 6.672, 5.57], [9.482, 0.533, 9.627], [8.543, 3.098, 15.178], [10.387, 0.167, 5.696], [2.803, 8.039, 6.074], [2.924, 4.26, 7.066], [8.341, 0.856, 10.73], [10.269, 0.291, 7.306], [5.041, 2.815, 20.62], [8.462, 0.882, 21.042], [6.038, 4.544, 22.046], [8.127, 8.919, 14.715], [1.763, 6.29, 23.023], [5.005, 6.288, 20.606], [1.836, 3.189, 17.336], [1.442, 6.092, 19.378], [0.348, 2.518, 16.24], [3.528, 0.682, 15.13], [6.322, 7.126, 15.383], [8.365, 8.066, 20.949], [9.448, 1.042, 22.8], [6.694, 0.21, 19.209], [9.413, 9.745, 19.048], [6.036, 1.044, 22.053], [8.234, 2.792, 23.147], [3.093, 8.042, 22.984], [6.926, 6.296, 21.428], [9.868, 0.763, 16.821], [1.414, 6.828, 14.752], [1.763, 9.788, 23.026], [4.02, 7.992, 21.147], [6.926, 2.793, 21.428], [1.855, 2.718, 19.312], [8.232, 6.286, 23.143], [4.584, 6.434, 17.449], [10.132, 8.15, 16.811], [1.975, 6.276, 17.367], [9.94, 6.002, 18.18], [9.45, 4.542, 22.788], [4.927, 9.281, 17.4], [6.513, 6.3, 17.232], [3.089, 1.04, 22.974], [0.012, 2.784, 22.084], [7.499, 6.186, 19.251], [6.926, 9.794, 21.431], [8.43, 4.678, 21.114], [3.156, 4.52, 19.228], [8.232, 9.788, 23.154], [0.011, 6.29, 22.087], [0.01, 9.788, 22.096], [6.036, 8.044, 22.055], [0.723, 4.537, 23.86], [4.082, 4.542, 21.163], [4.104, 1.054, 21.199], [0.553, 9.821, 16.193], [8.974, 7.771, 18.835], [0.179, 6.32, 16.17], [7.148, 4.405, 17.076], [9.448, 8.042, 22.796], [1.857, 8.344, 13.662], [3.091, 4.544, 22.972], [3.047, 7.849, 19.332], [4.354, 4.18, 15.592], [2.39, 9.851, 21.124], [3.508, 1.188, 19.212], [9.306, 3.076, 17.628], [3.325, 8.155, 17.407], [4.908, 9.739, 20.707], [0.723, 1.042, 23.87], [8.517, 1.098, 18.768], [7.455, 8.09, 17.51], [3.515, 5.228, 13.034], [0.542, 4.285, 19.711], [1.762, 2.789, 23.021], [0.722, 8.036, 23.868], [2.493, 6.211, 21.175], [0.918, 9.797, 19.666], [3.663, 2.078, 13.654], [7.744, 2.834, 19.589], [2.605, 2.763, 21.201], [9.849, 3.691, 10.405], [0.707, 5.518, 11.569], [1.576, 1.139, 15.48], [8.932, 4.476, 19.182], [7.233, 8.565, 12.33], [4.035, 7.809, 12.977], [5.06, 0.517, 18.219], [8.877, 0.629, 12.208], [4.5, 1.294, 16.639], [6.598, 9.067, 15.882], [4.352, 3.789, 13.839], [2.886, 1.55, 11.778], [7.289, 1.607, 17.087], [6.001, 6.119, 12.51], [0.456, 1.297, 19.444], [9.088, 9.401, 13.084], [0.403, 7.8, 19.77], [3.403, 4.709, 17.122], [8.975, 5.926, 15.088], [7.638, 7.005, 13.784]]}, "run_times": ["melt and quench of 2 cells with the learned potential PET-MAD, 64 runs (164 atoms): 4,152 to 5,146 s each on 4 vCPUs (AMD EPYC).", "r²SCAN relaxation, 127 runs (164 atoms): 97 to 1,127 s each on 16 vCPUs (AMD EPYC, Intel Xeon).", "HSE06 single point, 4 runs (164 atoms): 407 to 981 s each on 16 vCPUs (AMD EPYC, Intel Xeon)."]}